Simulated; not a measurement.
{"fragment": "CH3NHCH", "formula": "C2H5N", "face": "Ir(111)", "about": "Part of a network of reactions for the thermal atomic layer deposition of Ir on itself. The slab was cut from the crystal at rev-vdW-DF2's lattice (a = 3.859 Å), and is 11.1 Å thick, with its lowest 67% of atoms held. In rev-vdW-DF2's tests of this slab with Cl, CO and an adatom, a finer k-mesh than the energies' moved an energy of adsorption by up to 0.02 eV (1.0%), a wider cell (where the site was the same) by 0.05 eV (2.3%), and more held layers by 0.06 eV (2.9%), where the percentages are of those energies' mean size.", "method": "Plane-wave PAW DFT. rev-vdW-DF2 made the structures and vibrations, from starts that learned potentials proposed, and r²SCAN+rVV10, optB88-vdW and RPBE are single points on those structures. optB88-vdW is close kin to rev-vdW-DF2, so their agreement shows little, and RPBE has no dispersion, so it binds large fragments too weakly. A star marks what is adsorbed. Each fragment is alone in its cell on a clean face, where a film that grows is crowded and rough. Energies are electronic, with no zero-point energy unless they say so. The slab is Ir96, with its lowest 64 atoms held, in a cell of 1.03 nm² by 30 Å, with a dipole correction. Its k-mesh is 2×2 shifted for structures and 3×3 shifted for energies, which are extrapolated from a Gaussian smearing of 0.2 eV. Each energy had a search for lower electronic states. rev-vdW-DF2's also tested for a magnet, and the other methods have spin only where it found one. Free molecules and solids were relaxed in rev-vdW-DF2 too, in cells and meshes of their own, and each method has one cutoff for them and the slab. Atoms count as bonded within 1.22 times the sum of their covalent radii plus 0.1 Å, and hollows of different stacking aren't told apart. Wavenumbers are with the slab held still, so by the reduced mass the stretch of a bond to one of its atoms is too low, by up to about half where that atom is much the lighter.", "search": "The learned potential PET-MAD relaxed 112 starts, which were made by docking it at random sites. It then tried 64 changes to the lowest. Another learned potential relaxed 144 more starts. DFT relaxed 2 of the proposed structures.", "known_errors": ["Against 9 binding energies of H, O and small molecules on Ru, Rh and Ir, derived from measurements, the mean absolute error was 0.33 eV (29% of the mean size) in rev-vdW-DF2, 0.49 (43%) in r²SCAN+rVV10, 0.33 (29%) in optB88-vdW and 0.29 (25%) in RPBE. In rev-vdW-DF2, all of them were too strong. RPBE's error is mostly that of NH₃ and two alkanes, which it binds too weakly or not at all. In rev-vdW-DF2, 7 differences between them of over 0.2 eV (0.61 on average) were 25% off, and 100% had the right sign. So rev-vdW-DF2 missed our pass mark (0.2 eV and 25%, with differences under 50% off and 85% right in sign). Trends between faces are barely tested. No measured case had a halogen, a precursor or a large ligand, or was on Mo or a compound.", "A random 75 early fragments were searched again, about three times as hard and from another seed. In rev-vdW-DF2 that found a state over 0.1 eV lower (3% of a mean formation energy) in 6 of them, by at most 0.8 eV. The larger ones among them had had about 50 to 65 starts on PET-MAD, where later ones have 112."], "first_starts_that_became_something_else_on_PET-MAD": {"CH3NHC* + H*": 6}, "formation_energy_eV": {"reaction": "2 CH4(g) + NH3(g) → CH3NHCH* + 3 H2(g)", "rev-vdW-DF2": 0.89, "r²SCAN+rVV10": 0.95, "optB88-vdW": 0.95, "RPBE": 2.19, "range": "1.30 eV, 104% of their mean size (0.06 eV without RPBE)", "signs": "agree"}, "in_rev-vdW-DF2": {"bonded": "C to 2 Ir; N to 1 Ir", "bonds_to_the_slab_Å": {"C1–Ir(s)": [2.06, 2.08], "N3–Ir(s)": [2.14]}, "own_bonds_Å": {"C1–H2": 1.1, "C1–N3": 1.48, "N3–H4": 1.03, "N3–C5": 1.48, "C5–H6": 1.1, "C5–H7": 1.1, "C5–H8": 1.1}, "bader_charge_e": -0.07, "bader_charges_e": {"C1": 0.02, "H2": 0.05, "N3": -0.93, "H4": 0.38, "C5": 0.29, "H6": 0.05, "H7": 0.02, "H8": 0.04}, "work_function_eV": {"clean": 5.75, "with_it": 4.7}, "d_band_centre_of_the_bonded_atoms_when_clean_eV": -2.13, "largest_move_of_a_slab_atom_Å": 0.11, "wavenumbers_cm-1": "127 156 220 277 317 430 514 626 741 857 960 1019 1104 1116 1203 1347 1383 1425 1430 2929 2943 3004 3043 3304", "poses_and_their_eV_above_it_on_the_structures_mesh": [["C to 2 Ir; N to 1 Ir", 0.0], ["C to 1 Ir", 0.35]], "structure_Å": "C1 0.00 0.00 1.64; H2 -0.02 -0.70 2.49; N3 0.04 1.42 2.06; H4 0.97 1.65 2.42; C5 -0.99 1.83 3.04; H6 -1.98 1.61 2.63; H7 -0.84 1.27 3.98; H8 -0.90 2.91 3.22; Ir(s) -1.38 -0.28 0.11; Ir(s) 1.36 -0.29 0.11; Ir(s) -0.03 2.15 0.05"}, "run_times": ["a search for a fragment's poses with the learned potential PET-MAD (104 atoms): 474 s on 16 vCPUs (AMD EPYC).", "relaxations with a learned potential, and not DFT (104 atoms): 9 s on one shared H100.", "rev-vdW-DF2 relaxation of a slab, 3 runs (96 to 104 atoms): 58 to 316 s each on 16 vCPUs (AMD EPYC, Intel Xeon).", "rev-vdW-DF2 single point on a slab, with a search for lower electronic states, 3 runs (96 to 104 atoms): 37 to 567 s each on 16 vCPUs (AMD EPYC).", "r²SCAN+rVV10 single point on a slab, with a search for lower electronic states, 2 runs (96 to 104 atoms): 276 to 437 s each on 16 vCPUs (AMD EPYC, Intel Xeon).", "optB88-vdW single point on a slab, with a search for lower electronic states, 2 runs (96 to 104 atoms): 70 to 289 s each on 16 vCPUs (AMD EPYC, Intel Xeon).", "RPBE single point on a slab, with a search for lower electronic states, 2 runs (96 to 104 atoms): 52 to 374 s each on 16 vCPUs (AMD EPYC, Intel Xeon).", "rev-vdW-DF2 force constants of an adsorbate by finite differences in the DFT code, 2 runs (104 atoms): 684 to 3,211 s each on 16 vCPUs (AMD EPYC, Intel Xeon)."]}